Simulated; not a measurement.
{"formula": "CoIr2Ge4", "space_group": "C2/m", "property": "optical response and colour of a metal", "method": {"name": "r²SCAN", "program": "dft", "known_error": "In our tests on 21 metals, its reflectance near 633 nm missed the measured one by 4 percentage points in the median, but by 19 to 28 in copper, TiN and AuAl₂, and in an earlier test by 38 in VN."}, "notes": ["The spectrum is that of independent particles, without local fields or spin–orbit coupling. The free electrons' damping isn't calculated, but taken as 0.1 eV. The transitions between bands are smeared by 0.1 eV, and their lifetimes, which would smooth peaks and dips, are left out.", "A reflectance is a flat surface's at normal incidence, and the colour is that of its mirror reflection in daylight. They and ε are means over polarisations. The film is free-standing and has that mean ε, and the sunlight is AM1.5G. The sphere is far smaller than the wavelength, and a value for a range is a mean over photon energy.", "The lowest plasmon is taken as the first energy at which ε₁ rises through zero with an ε₂ under 2, or under 5 if that zero is sharp. The strongest peak of energy loss can lie far higher. Over 8 eV ε₁ often grazes zero, so the plasmon can be many eV wide, and another zero could have counted. Its energy hasn't been tested against measurement.", "The remaining notes are on the crystal's structure and ground state.", "r²SCAN puts the magnetic metals Cr, Fe and Co too low in energy beside many of their compounds, so one that has been made can seem unstable, most of all where that element is among its competing phases."], "values": {"unscreened_plasma_energy_of_free_electrons_eV": 4.16, "least_unscreened_plasma_energy_over_polarisations_eV": 2.74, "polarisation_of_plasmon_and_onset": "in the direction in which the crystal conducts best", "lowest_plasmon_eV": 20.06, "interband_onset_eV": null, "reflectance_percent": {"450 nm": 45, "550 nm": 48, "633 nm": 46, "650 nm": 46}, "permittivity_at_633_nm": {"ε1": 8.5, "ε2": 16}, "interband_ε2": {"0.5 eV": 21, "0.75 eV": 16, "1 eV": 17, "1.25 eV": 14, "1.5 eV": 15, "2 eV": 16, "3 eV": 15, "5 eV": 13}, "colour_CIELAB": {"L*": 74, "a*": -1, "b*": 2, "C*": 2}, "sunlight_absorbed_by_an_opaque_piece_percent": 51, "daylight_through_a_10_nm_film_percent": 26, "width_of_hyperbolic_range_eV": 0.0, "absorption_of_a_small_sphere_in_water_um2_per_um3": {"400 to 700 nm": 11, "700 to 1350 nm": 5.7}, "mean_interband_ε2_from_800_to_2500_nm": 16}, "structure": {"cell": {"a": 11.805, "b": 3.487, "c": 6.154, "beta": 115.71}, "sites": [["Co", "2a", 0, 0, 0], ["Ir", "4i", 0.2549, 0, 0.3057], ["Ge", "4i", 0.1502, 0, 0.8446], ["Ge", "4i", 0.411, 0, 0.7195]], "relaxed_in": "r²SCAN", "starting_structure": "a calculated one from the Alexandria database"}, "ground_state": {"method": "r²SCAN", "program": "dft", "energy_above_hull_meV_per_atom": 61, "magnetic_order": "none"}, "notes_on_the_results": {"notes": ["The free electrons' plasma energy is 4.16 eV (5.7 along b, 3.4 at 11° from c and 2.7 at 15° from a). The plasmon is given for light polarised in the direction in which the crystal conducts best. That polarisation's ε₁ first rises through zero at 1.29 eV, but with an ε₂ of 11 that is too damped to count as a plasmon. The lowest zero that is sharp, or has little loss, is the plasmon at 20.06 eV.", "Up to 8 eV, the mean ε₂ of the transitions between bands has a local peak of 18 at 1.7 eV. For light polarised in the direction in which the crystal conducts best, the ε₂ of the transitions between bands is already over 1 at 0.3 eV, the lowest energy that is looked at, so no onset is given. A clear window, in which it stays under 1 just above the plasmon, is looked for only where the plasmon lies under 5 eV.", "At 633 nm, by axis, ε is 2.6 + 19i along b, 10 + 16i nearly perpendicular to the ab plane and 13 + 14i at 5° from a. Depending on the polarisation, the reflectance runs from 39 to 51%, a contrast of 12 points.", "Between 0.5 and 5 eV, a small sphere of it in water absorbs with its most prominent peak at 1.26 eV, where its cross-section for each volume is 7.1 μm² per μm³ and ε is −1.6 + 11i for the polarisation that absorbs most. By 5 eV that cross-section has risen further, to 39. The sphere's plasmon needs ε₁ near −3.5 and a small ε₂.", "From 4.40 eV to 5.55 eV, ε₁ is negative for one polarisation and positive for another, and that is the widest of several such stretches. But to count as hyperbolic it has to be larger in size than ε₂ in both, and no such range is 0.05 eV wide. Within that stretch it comes nearest at 5.04 eV, where ε is −2.0 + 12i at 3° from c and 2.5 + 14i nearly perpendicular to the bc plane."]}, "run_times": {"this_property": ["r²SCAN single point with independent-particle optics (7 atoms, 560 k-points, 105 bands, k·p interpolation between the k-points): 2.4 min on 4 vCPUs (AMD EPYC)."]}}